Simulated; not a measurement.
{"formula": "AgV2AsO8", "space_group": "P-3m1", "property": "band gap", "method": {"name": "HSE06, without phonons or spin–orbit coupling, but for the values that name the coupling", "program": "dft", "known_error": "In our tests on 25 oxides of early transition metals to which it gave 2 to 4 eV, HSE06 missed the measured gap, mostly an edge of absorption, by 0.4 eV on average, and was usually too wide."}, "values": {"band_gap_eV": 3.47, "gap_type": "direct", "valence_top_at": "M", "conduction_bottom_at": "M", "least_direct_gap_eV": 3.47, "band_gap_with_spin_orbit_eV": 3.39}, "structure": {"cell": {"a": 5.394, "c": 6.414}, "sites": [["Ag", "1a", 0, 0, 0], ["V", "2d", "1/3", "2/3", 0.2483], ["As", "1b", 0, 0, 0.5], ["O", "2d", "1/3", "2/3", -0.001], ["O", "6i", 0.1549, 0.8451, 0.3313]], "relaxed_in": "r²SCAN", "starting_structure": "a calculated one from the Alexandria database"}, "ground_state": {"method": "r²SCAN", "program": "dft", "energy_above_hull_meV_per_atom": 82, "band_gap_eV": 2.16, "magnetic_order": "none"}, "notes_on_the_results": {"notes": ["The conduction bands are as low at L, to within 0.01 eV.", "The gap with spin–orbit coupling is HSE06's, less the 0.08 eV that the coupling takes from the gap in r²SCAN on this structure."]}, "run_times": {"this_property": ["HSE06 single point (12 atoms, 72 k-points): 12 s on 16 vCPUs (AMD EPYC).", "r²SCAN+SOC single point with band energies (12 atoms, 72 k-points, with a search for the band edges over many further k-points): 10 s on 16 vCPUs (AMD EPYC).", "Together these used 5.9 vCPU-minutes.", "Of these, the runs added for a study of the band edges with spin–orbit coupling (methods run: r²SCAN+SOC) used 2.7 vCPU-minutes.", "A calculation may also rest on runs that weren't added for it."]}}